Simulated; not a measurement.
{"formula": "Sr2Ca4Sb3F2", "space_group": "I4/mmm", "property": "relaxed structure and formation energy", "method": {"name": "r²SCAN+rVV10", "program": "dft"}, "notes": ["A learned potential took the relaxation's first steps, and DFT finished it. No distortion of lower symmetry was looked for, except any that an order of spins or orbitals brings, so the crystal may be unstable against one.", "The values with spin–orbit coupling rest on a further run, with no atom moved. All the others leave it out.", "The hull is built from a list of measured and predicted phases of these elements, in the same method. Most of those were relaxed by a learned potential and then loosely by DFT, which in a few left the potential's cell as it was.", "The states at the Fermi level are averaged over about 0.1 eV.", "A label such as Sb1 counts that element's sites, in the structure's order.", "Our list of phases has no other structure of this formula, so none was compared."], "values": {"formation_energy_eV_per_atom": -1.993, "energy_above_hull_meV_per_atom": 57, "cohesive_energy_eV_per_atom": 4.08, "band_gap_eV": 0.0, "states_at_fermi_level_per_eV_per_atom": 0.45, "unenhanced_sommerfeld_coefficient_mJ_per_K2_per_mol_of_atoms": 1.06, "density_g_per_cm3": 4.17, "volume_Å3_per_atom": 26.75, "magnetic_order": "none", "formation_energy_with_spin_orbit_eV_per_atom": -1.993, "band_gap_with_spin_orbit_eV": 0.0, "states_at_fermi_level_with_spin_orbit_per_eV_per_atom": 0.45, "dimensions_of_bonding": 3, "is_polar": false, "nearest_neighbours_Å": {"Ca–F": 2.43, "Sr–F": 2.65, "Ca–Sb": 3.14}, "neighbours": {"Sr": "1 F at 2.65 Å and 5 Sb (1 at 3.38 and 4 at 3.48 Å)", "Ca": "2 F at 2.43 Å (162° apart) and 4 Sb (2 at 3.14 and 2 at 3.32 Å)", "Sb1": "8 Ca at 3.14 Å [cube]", "Sb2": "4 Ca at 3.32 Å and 5 Sr (1 at 3.38 and 4 at 3.48 Å)", "F": "4 Ca at 2.43 Å and 1 Sr at 2.65 Å [FCa₄Sr square pyramid]"}, "shortest_distances_of_other_pairs_Å": {"Ca–Ca": 3.4, "Sr–Ca": 3.87}, "lowest_mixture_of_other_formulas": [{"formula": "Ca5Sb3", "space_group": "Pnma", "share_of_atoms": 0.392, "formation_energy_eV_per_atom": -1.196, "structure_is_from": "the Materials Project"}, {"formula": "Sr5Sb3F", "space_group": "I4/mcm", "share_of_atoms": 0.252, "formation_energy_eV_per_atom": -1.79, "structure_is_by_analogy": true}, {"formula": "CaF2", "space_group": "Fm-3m", "share_of_atoms": 0.231, "formation_energy_eV_per_atom": -4.289, "structure_is_from": "the Materials Project"}, {"formula": "SrCaSb", "space_group": "I4/mmm", "share_of_atoms": 0.126, "formation_energy_eV_per_atom": -1.124, "structure_is_from": "Alexandria"}], "energy_above_that_mixture_meV_per_atom": 57}, "structure": {"cell": {"a": 4.806, "c": 25.475}, "sites": [["Sr", "4e", 0, 0, 0.3017], ["Ca", "8g", 0, 0.5, 0.0794], ["Sb", "2a", 0, 0, 0], ["Sb", "4e", 0, 0, 0.1691], ["F", "4e", 0, 0, 0.4058]], "relaxed_in": "r²SCAN+rVV10", "before_relaxation": {"source": "a calculated one from the Alexandria database", "space_group": "I4/mmm", "cell": {"a": 4.861, "c": 25.763}, "sites": [["Sr", "4e", 0, 0, 0.3008], ["Ca", "8g", 0, 0.5, 0.0801], ["Sb", "2a", 0, 0, 0], ["Sb", "4e", 0, 0, 0.1689], ["F", "4e", 0, 0, 0.409]]}}, "notes_on_the_results": {"notes": ["The formation energy is relative to fcc Sr (ferromagnetic in r²SCAN+rVV10, unlike the real metal; the moments lower that metal by about 8 meV per Sr atom), fcc Ca, rhombohedral Sb and F₂ molecules.", "No lower state came from starting with parallel or opposed spins. The first, coarse run had moments, which died in the relaxation."], "on_the_method": {"known_error": "On compounds with a large volume per atom in our tests, it missed measured formation enthalpies by 0.06 eV per atom and volumes by 1.7% on average. Its competing phases and elements may have used any of our builds. Put on one zero, their energies agreed within 0.13 meV per atom in nine of ten, but about one magnetic run in fifty ended in another state."}}, "run_times": {"relaxation_and_ground_state": ["The learned potential PET-MAD, first guess at the structure, which DFT may not use (11 atoms): 17 s on 4 vCPUs (AMD EPYC).", "r²SCAN+rVV10 single point, 7 runs (11 atoms): from 9 s (128 k-points, light settings) to 47 s (128 k-points, spin-polarised, light settings) on 4 vCPUs (AMD EPYC), summing to 2.4 min.", "r²SCAN+rVV10 single point, 3 runs (spin-polarised, light settings): from 8 s (11 atoms, 128 k-points) to 17 s (22 atoms, 64 k-points) on 16 vCPUs (AMD EPYC), summing to 35 s.", "r²SCAN+rVV10 relaxation, 2 runs (11 atoms, 128 k-points, spin-polarised, 7 steps): 22 s each on 16 vCPUs (AMD EPYC).", "r²SCAN+rVV10 single point with band energies (11 atoms, 144 k-points, bands at 87 k-points): 10 s on 16 vCPUs (AMD EPYC).", "r²SCAN+rVV10 single point with density of states (11 atoms, 72 k-points, 576-point k-mesh for the density of states): 6 s on 16 vCPUs (AMD EPYC).", "r²SCAN+rVV10+SOC single point with density of states (11 atoms, 72 k-points, 576-point k-mesh for the density of states): 21 s on 16 vCPUs (AMD EPYC).", "Together these used 42 vCPU-minutes."]}}